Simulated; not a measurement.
{"formula": "BaGe2As2", "space_group": "P4_2mc", "property": "point defect", "of": {"defect": "As vacancy"}, "method": {"name": "HSE06 supercell at one k-point, with the atoms held where r²SCAN+rVV10 left them after a search in PBEsol, and corrected for its size", "program": "VASP 6.6.1, with our DFT code for the band gap and the permittivities, and pydefect 0.10.1 for the correction", "known_error": "Seven anion vacancies' levels were 0.5 eV from measured ones on average."}, "notes": ["Charges from +3 to −1 were calculated, in a supercell of 60 atoms whose images lie 11.1 Å apart. There, at one mean-value k-point, away from Γ, VASP relaxed 14 defect structures with PBEsol, and then, with r²SCAN+rVV10, the best at each charge that the defect held. A relaxation stops, often at its first step in the second functional, once it is predicted to gain under 4 meV more in the first or 8 meV in the second, and that gain is counted. One that runs out of steps may have up to 50 meV left. The size correction (after Kumagai and Oba) uses a static permittivity of 17 to 21 by axis."], "caution": "Some of these results are doubtful; see the notes after them.", "structure": {"cell": {"a": 7.815, "c": 8.663}, "sites": [["Ba", "2a", 0, 0, 0], ["Ba", "2c", 0, 0.5, 0.023], ["Ge", "4e", 0.1633, 0.5, 0.6076], ["Ge", "4e", 0.3346, 0.5, 0.3673], ["As", "8f", 0.2307, 0.2457, 0.7555]], "relaxed_in": "r²SCAN+rVV10", "starting_structure": "a measured one from the Crystallography Open Database"}, "values": {"host_band_gap_eV": 0.7, "stable_charges": [1, 0, -1], "transition_levels": [{"charges": "+1/0", "above_valence_band_eV": 0.15, "below_conduction_band_eV": 0.55}, {"charges": "0/-1", "above_valence_band_eV": 0.29, "below_conduction_band_eV": 0.41}]}, "ground_state": {"method": "r²SCAN+rVV10", "program": "our DFT code", "energy_above_hull_meV_per_atom": 0, "magnetic_order": "none"}, "notes_on_the_results": {"notes": ["VASP then ran HSE06 on three of the defect's structures and on the perfect cell, with the atoms held. Those are the states that were stable in r²SCAN or might become so, and the hybrid hasn't tested any other charge. The valence-band top is the perfect cell's highest level, moved by r²SCAN's step from its k-point to the true top, and the gap of 0.7 eV is HSE06's by our DFT code.", "As the Fermi level rises through the gap, the defect's charge goes from +1 to 0, then −1. (+1/0) lies 0.15 eV above the valence-band top and 0.55 eV below the conduction-band bottom. (0/−1) lies 0.29 eV above the valence-band top and 0.41 eV below the conduction-band bottom.", "Counting from the valence-band top, the study from r²SCAN+rVV10's energies, in the same gap, has (+1/0) at 0.05 eV; (0/−1) at 0.20 eV.", "At a charge of +1, its 2 nearest Ge (at first 2.42 Å away) move about 0.3 Å inwards. At a charge of 0, with one unpaired electron and 44% of the atoms' spin on three Ge, its 2 nearest Ge (at first 2.42 Å away) move about 0.35 Å inwards. At a charge of −1, its 2 nearest Ge (at first 2.42 Å away) move by 0.3 to 0.5 Å inwards.", "The charge 0 is stable by only 0.07 eV, which is within this method's error, so it may not be stable at all.", "The remaining notes are on the crystal's structure and ground state.", "In r²SCAN+rVV10, a gap as narrow as this crystal's is often half the real one, or less."]}, "run_times": {"this_property": ["Our DFT code, r²SCAN single point, 2 runs (20 atoms): 18 s (3×3×3 k-mesh) and 43 s (5×5×5 k-mesh) on 4 vCPUs (AMD EPYC).", "Our DFT code, r²SCAN single point with band energies, 2 runs (20 atoms, 48 k-points): 18 s (bands at 16 k-points) and 30 s (bands at 46 k-points) on 16 vCPUs (AMD EPYC).", "Our DFT code, r²SCAN single point with band energies (20 atoms, 32 k-points, bands at 4 k-points): 26 s on 4 vCPUs (AMD EPYC).", "Our DFT code, HSE06 single point with band energies (20 atoms, 32 k-points, bands at 1 k-point): 2.2 min on 32 vCPUs (AMD EPYC).", "Our DFT code, r²SCAN DFPT Γ-point phonons, permittivity and Born charges with their ground state (20 atoms, 5×5×5 k-mesh, further k-points of its own for the field's response): 7.5 min on 16 vCPUs (AMD EPYC).", "pydefect, finite-size charge corrections, 15 runs: 2 to 3 s each on 4 vCPUs, summing to 37 s.", "Its runs, timed or not, include those on the perfect crystal, and the semilocal search for the defect's structures."]}}